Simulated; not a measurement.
{"formula": "Li2CoSnO4", "space_group": "C2", "property": "band gap", "method": {"name": "HSE06, without phonons or spin–orbit coupling, but for the values that name the coupling", "program": "dft", "known_error": "In our tests on 44 magnetic insulators of 3d metals, HSE06 missed the measured gap, mostly an edge of absorption, by 0.7 eV on average, and was usually too wide."}, "notes": ["Whether the gap is direct is judged in the zone of the magnetic cell, which is twice as large as the crystal's primitive cell and folds its bands.", "Excitations within a partly filled d shell can absorb light far below this gap.", "That is with the moments along c, and is only an estimate, since a magnet's band edges may be other states in the two methods.", "The remaining notes are on the crystal's structure and ground state.", "r²SCAN+U can choose the wrong magnetic order, or give one to a crystal that really has none.", "With a U, an order of the d orbitals can distort a crystal far more than it really does."], "values": {"band_gap_eV": 2.89, "gap_type": "indirect", "least_direct_gap_eV": 3.01, "band_gap_with_spin_orbit_eV": 2.87, "sizes_of_the_largest_moments_within_atomic_spheres_μB": {"Co": 2.6}}, "structure": {"cell": {"a": 5.905, "b": 5.908, "c": 5.34, "beta": 123.4}, "sites": [["Li", "2a", 0, 0, 0], ["Li", "2b", 0, 0.7509, 0.5], ["Co", "2a", 0, 0.5009, 0], ["Sn", "2b", 0, 0.2498, 0.5], ["O", "4c", 0.2288, 0.2533, 0.9549], ["O", "4c", 0.2447, 0.4996, 0.4879]], "relaxed_in": "r²SCAN+U (U = 2.3 eV on Co)", "starting_structure": "a calculated one from the Alexandria database"}, "ground_state": {"method": "r²SCAN+U", "program": "dft", "energy_above_hull_meV_per_atom": 13, "band_gap_eV": 2.13, "band_gap_with_spin_orbit_eV": 2.11, "magnetic_order": "antiferromagnetic"}, "notes_on_the_results": {"notes": ["The gap with spin–orbit coupling is HSE06's, less the 0.02 eV that the coupling takes from the gap in r²SCAN+U on this structure.", "The remaining notes are on the crystal's structure and ground state.", "The crystal's structure is within 0.1 Å of space group I-4m2.", "The crystal's relaxation began in space group I-4m2 with 8 atoms in the primitive cell, and didn't keep that symmetry."]}, "run_times": {"this_property": ["HSE06 single point with band energies (16 atoms, 48 k-points, bands at 5 k-points, spin-polarised): 64 s on 16 vCPUs (Intel Xeon)."]}}